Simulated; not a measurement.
{"formula": "NaLiFe2Cl8", "space_group": "I-4m2", "property": "magnetic ground state among collinear orders", "method": {"name": "r²SCAN+U+rVV10 (U = 2.5 eV on Fe)", "program": "dft", "known_error": "On oxides and halides with a U in our tests, it told rightly whether a magnet has a net moment or is an antiferromagnet in 158 of 184, missed measured ordered moments by 0.3 μB on average, and gave an order to 10 of 11 that really have none. Its competing phases and elements may have used any of our builds. Put on one zero, their energies agreed within 0.13 meV per atom in nine of ten, but about one magnetic run in fifty ended in another state."}, "notes": ["The moments are spins alone, and a site's is that within a sphere whose radius is about 0.4 of its atom's shortest bond.", "A label such as Fe1 counts that element's sites, in the structure's order.", "In our tests on five chlorides and bromides, the gap in r²SCAN with a U was up to 1.5 eV too narrow."], "caution": "Some of these results are doubtful; see the notes after them.", "values": {"magnetic_order": "ferrimagnetic", "kind_of_order_is_decided_in_this_method": true, "net_moment_μB_per_formula_unit": 0.0, "site_moments_μB": {"Fe1": 3.9, "Fe2": -3.89, "Cl1": 0.14, "Cl2": -0.14}, "list_of_orders": [{"order": "the ground state's order (spins opposed in all of the Fe1–Fe2 pairs at 4.80 Å and none of the Fe2–Fe2 pairs at 7.34 Å)", "energy_meV_per_magnetic_atom": -10.8}, {"order": "spins opposed in half of the Fe1–Fe2 pairs at 4.80 Å and all of the Fe2–Fe2 pairs at 7.34 Å", "energy_meV_per_magnetic_atom": -7.9}, {"order": "spins opposed in 1/4 of the Fe1–Fe2 pairs at 4.80 Å and half of the Fe2–Fe2 pairs at 7.34 Å", "energy_meV_per_magnetic_atom": -7.8}, {"order": "parallel spins", "energy_meV_per_magnetic_atom": 0}]}, "structure": {"cell": {"a": 8.728, "c": 7.959}, "sites": [["Na", "2a", 0, 0, 0], ["Li", "2c", 0, 0.5, 0.25], ["Fe", "2b", 0, 0, 0.5], ["Fe", "2d", 0, 0.5, 0.75], ["Cl", "8i", 0.2015, 0, 0.6684], ["Cl", "8i", 0.3033, 0, 0.0777]], "relaxed_in": "r²SCAN+U+rVV10 (U = 2.5 eV on Fe)", "starting_structure": "a calculated one from the Alexandria database"}, "ground_state": {"method": "r²SCAN+U+rVV10", "program": "dft", "energy_above_hull_meV_per_atom": 68}, "notes_on_the_results": {"notes": ["By their coarse meshes of k-points, the list's energies can be several meV off.", "Its opposed Fe moments are equal, as in an antiferromagnet, and it counts as ferrimagnetic only because no symmetry relates their sites. Spins are opposed in all of the Fe1–Fe2 pairs at 4.80 Å.", "This is the lowest state found from eight collinear starts. The list's distances and energies, per Fe, are from rougher runs with fewer k-points, on the structure relaxed from parallel spins. With the full k-points, and relaxed only where that promised a gain, this state lies 10.7 meV per Fe below parallel spins. Relaxing this order promised next to no gain, so its structure is the one to which the parallel start relaxed. The list leaves out further states, from −6.7 up."]}}